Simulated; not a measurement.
{"formula": "KNaBa2(BO3)2", "space_group": "C2/m", "property": "band gap", "method": {"name": "HSE06, without phonons or spin–orbit coupling, but for the values that name the coupling", "program": "dft", "known_error": "In our tests on crystals other than halides to which it gave 4 to 6 eV, HSE06 missed 14 measured band gaps by 0.4 eV on average, nearly always too narrow, and 28 edges of absorption by as much, either way."}, "notes": ["Coordinates of k are in the reciprocal axes of the conventional cell."], "values": {"band_gap_eV": 5.13, "gap_type": "indirect", "valence_top_at": "zone-boundary point k = (0, 0, 0.5)", "conduction_bottom_at": "Γ", "least_direct_gap_eV": 5.26, "least_direct_gap_at": "Γ", "band_gap_with_spin_orbit_eV": 5.13}, "structure": {"cell": {"a": 9.714, "b": 5.589, "c": 6.526, "beta": 100.76}, "sites": [["K", "2a", 0, 0, 0], ["Na", "2c", 0, 0, 0.5], ["Ba", "4i", 0.3296, 0, 0.2683], ["B", "4i", 0.3384, 0, 0.7338], ["O", "4i", 0.222, 0, 0.8279], ["O", "8j", 0.1032, 0.2877, 0.3187]], "relaxed_in": "r²SCAN", "starting_structure": "a calculated one from the Open Quantum Materials Database"}, "ground_state": {"method": "r²SCAN", "program": "dft", "energy_above_hull_meV_per_atom": 0, "band_gap_eV": 4.02, "magnetic_order": "none"}, "notes_on_the_results": {"notes": ["Spin–orbit coupling doesn't change the gap in r²SCAN on this structure, and so is taken not to change HSE06's."]}, "run_times": {"this_property": ["HSE06 single point with band energies (12 atoms, 36 k-points, bands at 3 k-points): 13 s on 16 vCPUs (Intel Xeon).", "r²SCAN+SOC single point with band energies (12 atoms, 48 k-points, with a search for the band edges over many further k-points): 9 s on 16 vCPUs (AMD EPYC).", "Together these used 5.9 vCPU-minutes.", "Of these, the runs added for a study of the band edges with spin–orbit coupling (methods run: r²SCAN+SOC) used 2.4 vCPU-minutes.", "A calculation may also rest on runs that weren't added for it."]}}